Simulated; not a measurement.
{"formula": "Cu5Sn", "space_group": "F-43m", "property": "optical response and colour of a metal", "method": {"name": "r²SCAN", "program": "dft", "known_error": "In our tests on 21 metals, its reflectance near 633 nm missed the measured one by 4 percentage points in the median, but by 19 to 28 in copper, TiN and AuAl₂, and in an earlier test by 38 in VN."}, "notes": ["The spectrum is that of independent particles, without local fields or spin–orbit coupling. The free electrons' damping isn't calculated, but taken as 0.1 eV. The transitions between bands are smeared by 0.1 eV, and their lifetimes, which would smooth peaks and dips, are left out.", "A reflectance is a flat surface's at normal incidence, and the colour is that of its mirror reflection in daylight. They and ε are means over polarisations. The film is free-standing and has that mean ε, and the sunlight is AM1.5G. The sphere is far smaller than the wavelength, and a value for a range is a mean over photon energy.", "r²SCAN puts the filled d bands of Cu too high, so any transitions from them begin too low, in a true metal by some tenths of an eV.", "The lowest plasmon is taken as the first energy at which ε₁ rises through zero with an ε₂ under 2, or under 5 if that zero is sharp. The strongest peak of energy loss can lie far higher. Over 8 eV ε₁ often grazes zero, so the plasmon can be many eV wide, and another zero could have counted. Its energy hasn't been tested against measurement.", "The remaining notes are on the crystal's structure and ground state.", "r²SCAN puts grey tin, the reference for Sn, about 0.1 eV per atom too far below white tin, the metal (against the real difference in Mehl et al., arXiv:2010.07168). So a metal's formation energy can be about 0.1 eV too high for each Sn atom, as our fit to measured intermetallics also finds, with a wide scatter. That changes its energy above the hull only where elemental Sn is a competing phase."], "values": {"unscreened_plasma_energy_of_free_electrons_eV": 6.97, "lowest_plasmon_eV": 14.89, "interband_onset_eV": null, "reflectance_percent": {"450 nm": 63, "550 nm": 63, "633 nm": 70, "650 nm": 70}, "permittivity_at_633_nm": {"ε1": -14, "ε2": 19}, "interband_ε2": {"0.5 eV": 126, "0.75 eV": 34, "1 eV": 14, "1.25 eV": 8.0, "1.5 eV": 13, "2 eV": 17, "3 eV": 10, "5 eV": 6.8}, "plasmonic_quality_−ε1/ε2_at_633_nm": 0.74, "colour_CIELAB": {"L*": 84, "a*": 4, "b*": 1, "C*": 4}, "sunlight_absorbed_by_an_opaque_piece_percent": 28, "daylight_through_a_10_nm_film_percent": 24, "absorption_of_a_small_sphere_in_water_um2_per_um3": {"400 to 700 nm": 16, "700 to 1350 nm": 4.8}, "mean_interband_ε2_from_800_to_2500_nm": 28}, "structure": {"cell": {"a": 6.846}, "sites": [["Cu", "4a", 0, 0, 0], ["Cu", "16e", 0.6255, 0.6255, 0.6255], ["Sn", "4c", 0.25, 0.25, 0.25]], "relaxed_in": "r²SCAN", "starting_structure": "a calculated one from the Open Quantum Materials Database"}, "ground_state": {"method": "r²SCAN", "program": "dft", "energy_above_hull_meV_per_atom": 89, "magnetic_order": "none"}, "notes_on_the_results": {"notes": ["With the transitions between bands, the lowest plasmon lies at 14.89 eV, where the mean ε₁ rises through zero and ε₂, with the free electrons' part, is 1.0.", "Up to 8 eV, the mean ε₂ of the transitions between bands has local peaks of 28 at 1.8 eV and 8.2 at 4.6 eV. It is already over 1 at 0.3 eV, the lowest energy that is looked at, so no onset is given. A clear window, in which it stays under 1 just above the plasmon, is looked for only where the plasmon lies under 5 eV.", "Between 0.5 and 5 eV, a small sphere of it in water absorbs with its most prominent peak at 4.02 eV, where its cross-section for each volume is 74 μm² per μm³ and ε is −2.3 + 5.6i. The sphere's plasmon needs ε₁ near −3.5 and a small ε₂.", "The remaining notes are on the crystal's structure and ground state.", "Another structure of this formula, one from our own calculations in space group P-62m, lies 48 meV per atom below the crystal."]}, "run_times": {"this_property": ["r²SCAN single point with independent-particle optics (6 atoms, 9×9×9 k-mesh, 82 bands, k·p interpolation between the k-points): 30 s on 4 vCPUs (Intel Xeon)."]}}